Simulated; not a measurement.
{"material": "A free film of antipolar orthorhombic (Pbca) HfO2 with (100) faces, 6 layers of cations thick, at its crystal's own lattice, with 3 × (H2O taken up) on each face of the cell", "series": ["A free film of HfO2 with faces that come from the fluorite cube's {100}, 6 layers of cations thick, at its crystal's own lattice, with 3 × (H2O taken up) on each face of the cell. What changes is the phase and its face.", "A free film of antipolar orthorhombic (Pbca) HfO2 with (100) faces, 6 layers of cations thick, at its crystal's own lattice, with both faces ended alike. What changes is the ending.", "A free film of antipolar orthorhombic (Pbca) HfO2 with (100) faces, 6 layers of cations thick, at its crystal's own lattice, with n × (H2O taken up) on each face of the cell. What changes is the number n.", "A free film of a compound in the phase antipolar orthorhombic (Pbca) with (100) faces, 6 layers of cations thick, at its crystal's own lattice, with 3 × (H2O taken up) on each face of the cell. What changes is the compound."], "method": "Plane-wave PAW DFT in VASP 6.6.1, with static nuclei and a 600 eV cutoff, on a neutral periodic film of Hf12O30H12 with 14 Å of vacuum and a dipole correction. It was cut from the crystal's r²SCAN+rVV10 structure (indexed on a cell of 9.976, 5.215 and 5.042 Å at 90.0°, 90.0° and 90.0°), with a face of 5.042 × 5.215 Å at 90.0°. Energies are on a 2×2 k-mesh that is shifted off Γ. Levels are on a 2×2 one with Γ, which can miss a band's edge, and so are HSE06's energies, as differences from r²SCAN+rVV10's. One-shot HSE06 is HSE06's energy and levels on r²SCAN+rVV10's orbitals, without self-consistency. There is no vibrational energy, substrate or electrode. The learned potential PET-MAD, with an electrostatic term of ours, relaxed 860 arrangements of a face on 2 cuts of the crystal, with the inside held, and then 63 whole films. It also relaxed 7 starts made from the forms that like films take at another thickness or strain, in a smaller cell or in a like compound. With steps from PET-MAD, r²SCAN+rVV10 relaxed 4 structures, and this is the lowest that keeps the phase. The others ended +0.00, +0.01 and +0.23 eV from it. No larger cell was searched, and no other phase unless this film or a like one fell into it. Every atom was free, with no symmetry. The other functionals' values are single points on that structure and on its crystal's. By our own marks, a film keeps its phase if at most a twentieth of its middle layers' bonds break, as few are new, and as vectors they lie within 0.35 Å of the crystal's on average. A bond that moves by over 1.2 Å counts as broken.", "known_errors": ["r²SCAN+rVV10's adsorption energies of water, with no vibrations, against 10 heats measured on oxides' powders: 39% off on average (our mark is 25%), and 10 are too large in size; the changes between them are 59% off (mark 50%), and 26 of 33 go the right way. This missed our marks.", "r²SCAN+rVV10's adsorption energies of water and ammonia, with no vibrations, against 6 from thermal desorption off single faces of TiO2 and MgO: 24% off on average (our mark is 25%), and 5 are too large in size; the changes between them are 40% off (mark 50%), and 6 of 6 go the right way. This met our marks.", "r²SCAN+rVV10's surface energies with water, against 7 measured on powders: 62% off on average (our mark is 25%), and 0 are too large in size; the changes between them are 92% off (mark 50%), and 13 of 17 go the right way. This missed our marks.", "The crystals' ionisation energies in HSE06, one-shot or self-consistent, against 9 from photoemission on oxides and GaN: 7% off on average (our mark is 10%), and 3 are too large in size; the changes between them are 71% off (mark 50%), and 24 of 27 go the right way. This missed our marks.", "A search with twice the effort, from another seed, found a lower form, by over 0.02 J/m², in 3 of 34 films with an ending or moved ions that keep their phase. The largest gain was 0.09 J/m², or 8% of their mean surface energy.", "The records give the forms so found, but a film with no such start may have missed as much.", "With hydrogen on the faces, the levels depend on which of several nearly tied arrangements is lowest. In 33 of our first 94 watered films with several forms, those within 0.1 eV of each other differed by over 0.5 eV in the vacuum's step, and by up to 1.9 eV, or 30% of an ionisation energy.", "In PBEsol, Quantum ESPRESSO's energies for each area differ from VASP's by 1.1% on average, in 82 of our bare films.", "On average over the 348 of our bare HfO2 films that had both, one-shot HSE06 differs from self-consistent HSE06 by 0.3% in the energy for each area, +0.05 eV (+0.6%) in the ionisation energy and +0.13 eV (+2.5%) in the gap.", "Another code, our DFT code, with its own PAW files, puts the polar, antipolar and tetragonal crystals' r²SCAN+rVV10 energies over the monoclinic's within 2.1 meV per cation of VASP's, and within 3.5%."], "doubts": ["Some of these results are doubtful; see the notes after them."], "thickness_at_the_crystal's_density_nm": 1.5, "r²SCAN+rVV10_phase": "Of the 40 bonds that its middle has as cut, it has broken 0, and it has made 0 new. As vectors they lie 0.01 Å from the crystal's. The coordination there is 6.9. So it keeps its phase.", "energies": {"about": "The film's energy over that of its crystal and the gases, for the area of its two faces, so it's their mean. The cell takes up 6 H2O, as free molecules at 0 K.", "surface_energy_J_per_m2": {"r²SCAN+rVV10": -0.498, "r²SCAN": -0.477, "PBEsol": -0.546, "LDA": -1.03, "one-shot HSE06": -0.282, "HSE06": -0.292}, "the_compound's_usual_phase": "monoclinic (P2₁/c)", "the_film's_energy_over_that_phase's_crystal_and_the_gases_meV_per_cation": {"r²SCAN+rVV10": -112.3, "r²SCAN": -86.4, "PBEsol": -107.1, "LDA": -252.7, "one-shot HSE06": -20.3, "HSE06": -22.1}, "its_own_crystal's_part_of_that_meV_per_cation": {"r²SCAN+rVV10": 24.0, "r²SCAN": 44.1, "PBEsol": 42.3, "LDA": 28.9, "one-shot HSE06": 56.9, "HSE06": 57.8}, "coverage": "11.41 × (H2O taken up) per nm²", "energy_of_the_change_from_the_bare_film_eV": {"for": "each (H2O taken up)", "r²SCAN+rVV10": -1.57, "r²SCAN": -1.417, "PBEsol": -1.365, "LDA": -1.749, "one-shot HSE06": -1.225, "HSE06": -1.227, "methods_agree_on_the_sign": "yes"}}, "r²SCAN+rVV10_stress": {"about": "The film's stress beyond its crystal's, as the mean of its two faces. It's positive where a face would shrink, and x is along the cell's first axis.", "surface_stress_N_per_m": {"xx": -1.31, "yy": -1.84, "xy": 0.07}}, "levels_eV": {"the_top's_vacuum_over_the_bottom's": {"r²SCAN+rVV10": 0.0, "r²SCAN": 0.0, "PBEsol": 0.0, "LDA": 0.0, "HSE06": 0.0}, "about_the_edges": "Against the vacuum beside each face. The film's own edges are its last filled and first empty levels, wherever in the film they lie. The crystal's edges are those of the bulk, placed by the mean potential at the middle layers' cations, so they leave out surface states and confinement.", "the_film's_own_edges": {"r²SCAN+rVV10": {"top": {"ionisation_energy": 7.86, "electron_affinity": 2.86}, "bottom": {"ionisation_energy": 7.85, "electron_affinity": 2.86}, "gap": 4.99}, "one-shot HSE06": {"top": {"ionisation_energy": 8.7, "electron_affinity": 2.36}, "bottom": {"ionisation_energy": 8.69, "electron_affinity": 2.35}, "gap": 6.34}, "HSE06": {"top": {"ionisation_energy": 8.71, "electron_affinity": 2.51}, "bottom": {"ionisation_energy": 8.71, "electron_affinity": 2.51}, "gap": 6.2}}, "the_crystal's_edges": {"r²SCAN+rVV10": {"top": {"ionisation_energy": 7.9, "electron_affinity": 2.97}, "bottom": {"ionisation_energy": 7.89, "electron_affinity": 2.97}, "gap": 4.92}, "one-shot HSE06": {"top": {"ionisation_energy": 8.66, "electron_affinity": 2.48}, "bottom": {"ionisation_energy": 8.65, "electron_affinity": 2.47}, "gap": 6.18}, "HSE06": {"top": {"ionisation_energy": 8.71, "electron_affinity": 2.63}, "bottom": {"ionisation_energy": 8.71, "electron_affinity": 2.62}, "gap": 6.09}}, "change_in_the_crystal's_ionisation_energy_from_the_bare_film_as_the_faces'_mean": {"r²SCAN+rVV10": -0.09, "one-shot HSE06": -0.09, "HSE06": -0.02, "methods_agree_on_the_sign": "too close to tell"}}, "r²SCAN+rVV10_structure": {"about": "Coordinations are Hoppe's effective ones, with their weighted bond lengths. An anion's charge is Bader's, with its hydrogens'. A face's anions are those down to 1.2 Å under its outer layer of cations.", "space_group_within_0.05_A": "P-1", "its_cut_leaves_two_like_faces": true, "the_crystal": {"coordination": 6.9, "bond_A": 2.132, "bader_charge_e": 2.66, "anions": ["8 O on 3 cations at 2.10 Å, -1.32 e", "8 O on 4 cations at 2.17 Å, -1.34 e"]}, "layers_of_cations_from_the_top": {"coordination": [6.8, 6.9, 6.9, 6.9, 6.9, 6.8], "bond_A": [2.122, 2.132, 2.132, 2.132, 2.132, 2.122], "bader_charge_e": [2.67, 2.66, 2.66, 2.66, 2.66, 2.67]}, "spacings_between_them_A": [2.295, 2.686, 2.301, 2.686, 2.295], "their_changes_from_the_crystal's_percent": [-0.2, -0.1, 0.1, -0.1, -0.2], "each_face's_anions_and_any_foreign_ones_inside": {"top": ["2 O on 4 cations at 2.16 Å, -1.34 e", "2 OH on 1 cation at 2.02 Å, -0.67 e", "2 OH on 2 cations at 2.13 Å, -0.68 e", "1 OH2 on 0 cations, +0.02 e"], "bottom": ["2 O on 4 cations at 2.16 Å, -1.34 e", "2 OH on 1 cation at 2.02 Å, -0.67 e", "2 OH on 2 cations at 2.13 Å, -0.68 e", "1 OH2 on 0 cations, +0.01 e"]}, "cell_A": [[5.042, 0.0, 0.0], [0.0, 5.215, 0.0], [0.0, 0.0, 33.1]], "fractional_positions": {"H": "0.4601 0.1372 0.7885; 0.2726 0.3649 0.7794; 0.0476 0.7162 0.7485; 0.5157 0.8069 0.7461; 0.1713 0.1135 0.7409; 0.6983 0.4841 0.7335; 0.2996 0.5180 0.2666; 0.8264 0.8882 0.2593; 0.4817 0.1948 0.2540; 0.9502 0.2855 0.2516; 0.7256 0.6367 0.2208; 0.5382 0.8642 0.2115", "O": "0.2752 0.1849 0.7877; 0.2050 0.6203 0.7408; 0.6956 0.8663 0.7399; 0.1336 0.1245 0.7114; 0.6350 0.3817 0.7111; 0.9948 0.7381 0.6580; 0.4957 0.7664 0.6576; 0.4989 0.2426 0.6440; 0.9995 0.2600 0.6434; 0.3679 0.6253 0.5878; 0.8687 0.8757 0.5877; 0.3696 0.1257 0.5632; 0.8687 0.3764 0.5631; 0.5014 0.7392 0.5071; 0.0013 0.7624 0.5071; 0.9967 0.2390 0.4931; 0.4966 0.2622 0.4931; 0.1293 0.6251 0.4371; 0.6283 0.8758 0.4370; 0.1291 0.1258 0.4125; 0.6299 0.3762 0.4124; 0.9984 0.7416 0.3568; 0.4990 0.7590 0.3561; 0.5021 0.2352 0.3426; 0.0029 0.2635 0.3421; 0.3627 0.6200 0.2890; 0.8640 0.8772 0.2887; 0.3019 0.1354 0.2603; 0.7927 0.3815 0.2593; 0.7231 0.8166 0.2124", "Hf": "0.7550 0.0319 0.6859; 0.2532 0.4715 0.6847; 0.7422 0.5345 0.6160; 0.2428 0.9684 0.6160; 0.7438 0.0355 0.5349; 0.2436 0.4662 0.5348; 0.7544 0.5352 0.4653; 0.2542 0.9660 0.4653; 0.7551 0.0332 0.3842; 0.2557 0.4670 0.3842; 0.7446 0.5301 0.3154; 0.2427 0.9697 0.3142"}}, "notes_on_the_results": {"doubts": ["The bare film that its change counts from is only metastable, 0.37 J/m² over one that has left the phase, in r²SCAN+rVV10.", "Some of its molecules are on no cation, and can turn at little cost, so its levels and the vacuum's step are those of just one of many nearly tied arrangements."]}, "run_times": ["a crystal's r²SCAN+rVV10 relaxation in VASP, with steps from PET-MAD, 2 runs (12 to 24 atoms): 473 to 482 s each on 16 vCPUs (AMD EPYC).", "a search of the faces with the learned potential PET-MAD, 7 runs (36 to 54 atoms): 131 to 517 s each on 16 vCPUs (AMD EPYC, Intel Xeon).", "a film's r²SCAN+rVV10 relaxation in VASP, with steps from PET-MAD, 13 runs (36 to 54 atoms): 342 to 2,148 s each on 16 vCPUs (AMD EPYC, Intel Xeon).", "relaxations with the learned potential PET-MAD, 11 runs (36 to 54 atoms): 28 to 121 s each on 8 vCPUs (AMD EPYC, Intel Xeon).", "a film's single points in VASP, in r²SCAN+rVV10, r²SCAN, PBEsol and the LDA, with Bader's charges by critic2, 2 runs (36 to 54 atoms): 494 to 1,020 s each on 16 vCPUs (AMD EPYC).", "a film's one-shot HSE06 single point in VASP, after one in r²SCAN+rVV10, 2 runs (36 to 54 atoms): 306 to 621 s each on 16 vCPUs (AMD EPYC).", "a film's HSE06 single point in VASP, after one in r²SCAN+rVV10, 2 runs (36 to 54 atoms): 1,150 to 2,466 s each on 32 vCPUs (AMD EPYC, Intel Xeon).", "a crystal's single points in VASP, in r²SCAN+rVV10, r²SCAN, PBEsol and the LDA, with Bader's charges by critic2 (24 atoms): 301 s on 8 vCPUs (AMD EPYC).", "a crystal's one-shot HSE06 single point in VASP, after one in r²SCAN+rVV10, 2 runs (24 atoms): 127 to 238 s each on 16 vCPUs (AMD EPYC, Intel Xeon).", "a crystal's HSE06 single point in VASP, after one in r²SCAN+rVV10, 3 runs (12 to 24 atoms): 583 to 3,796 s each on 32 vCPUs (AMD EPYC).", "a crystal's single points in VASP, in r²SCAN+rVV10, r²SCAN, PBEsol and the LDA, with Bader's charges by critic2, 2 runs (12 to 24 atoms): 176 to 325 s each on 16 vCPUs (AMD EPYC).", "a crystal's one-shot HSE06 single point in VASP, after one in r²SCAN+rVV10 (12 atoms): 135 s on 8 vCPUs (AMD EPYC).", "a molecule's r²SCAN+rVV10 relaxation in VASP, and its single points in the other functionals (3 atoms): 457 s on 16 vCPUs (AMD EPYC)."]}